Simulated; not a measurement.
{"fragment": "chd", "formula": "C6H8", "covered_by": "Me-amd*, 4 in the cell, or 2.5 a nm²", "abbreviations": {"Me-amd": "N,N'-dimethylacetamidinate, C4H9N2", "chd": "1,3-cyclohexadiene, C6H8"}, "face": "Ir(111)", "about": "Part of a network of reactions for the thermal atomic layer deposition of Ir on itself. The slab was cut from the crystal at rev-vdW-DF2's lattice (a = 3.859 Å), and is 11.1 Å thick, with its lowest 67% of atoms held. In rev-vdW-DF2's tests of this slab with Cl, CO and an adatom, a finer k-mesh than the energies' moved an energy of adsorption by up to 0.02 eV (1.0%), a wider cell (where the site was the same) by 0.05 eV (2.3%), and more held layers by 0.06 eV (2.9%), where the percentages are of those energies' mean size.", "method": "Plane-wave PAW DFT in our DFT code. rev-vdW-DF2 made the structures and vibrations, from starts that learned potentials proposed, and r²SCAN+rVV10, optB88-vdW and RPBE are single points on those structures. optB88-vdW is close kin to rev-vdW-DF2, so their agreement shows little. RPBE has no dispersion, so it binds large fragments too weakly, to the slab and to each other. A star marks what is adsorbed. Energies are electronic, with no zero-point energy unless they say so. PET-MAD ran with D3 dispersion. The slab is Ir150, with its lowest 100 atoms held, in a cell of 1.61 nm² by 30 Å, with a dipole correction. Its k-mesh is 2×2 shifted for structures and 3×3 shifted for energies, which are extrapolated from a Gaussian smearing of 0.2 eV. Each energy had a search for lower electronic states. rev-vdW-DF2's also tested for a magnet, and the other methods have spin only where it found one. In a bond or a structure the slab's atoms are marked (s) and the layer's (l), and z is from the slab's highest atom under the layer alone. Atoms count as bonded within 1.22 times the sum of their covalent radii plus 0.1 Å, and hollows of different stacking aren't told apart. Wavenumbers are with the slab held still, so by the reduced mass the stretch of a bond to one of its atoms is too low, by up to about half where that atom is much the lighter. The layer is held still too, so the stretch of a heavy atom's bond to one of its light atoms can be several times too low. The layer's copies are spectators, and whatever the equation names is added to them. Every structure has that same count, which stay whole on the slab but are arranged anew, and its energy is taken against the layer alone, as its own search arranged it, which needn't be the lowest way. What is added can squeeze the spectators into the rest of a small cell, which can cost more than on a wide face at this coverage. Only a metal atom that is added, bare or in a complex, may bond to spectators, and not if one of its ligands is their like. Any other bond to one counts as another species, and so as another step. Whether such a layer would form, or last at a process's temperature, isn't tested here.", "the_layer_alone_in_rev-vdW-DF2": {"copies_by_their_bonds": {"N to 1 Ir (×2)": 4}}, "known_errors": ["Against 9 binding energies of H, O and small molecules on Ru, Rh and Ir, derived from measurements, the mean absolute error was 0.33 eV (29% of the mean size) in rev-vdW-DF2, 0.49 (43%) in r²SCAN+rVV10, 0.33 (29%) in optB88-vdW and 0.29 (25%) in RPBE. In rev-vdW-DF2, all of them were too strong. RPBE's error is mostly that of NH₃ and two alkanes, which it binds too weakly or not at all. In rev-vdW-DF2, 7 differences between them of over 0.2 eV (0.61 on average) were 25% off, and 100% had the right sign. So rev-vdW-DF2 missed our pass mark (0.2 eV and 25%, with differences under 50% off and 85% right in sign). Trends between faces are barely tested. No measured case had a halogen, a precursor or a large ligand, or was on Mo or a compound.", "That check is of clean faces. Among spectators only two values were checked, water's binding among O on Ru and CO's barrier to burning among O on Rh (with 0.44 of a layer, against the measured 0.5), and the mean absolute error was 0.18 eV (20% of the mean size) in rev-vdW-DF2, 0.33 (37%) in r²SCAN+rVV10, 0.18 (21%) in optB88-vdW and 0.27 (30%) in RPBE. These are too few for a pass.", "A lower arrangement may exist. A fragment that is no step's reactant has seldom had such a start.", "Of 161 random states and tops on covered faces, a search twice as long from another seed found one lower by over 0.1 eV for 29 (18%), by 1.12 eV at most, and only a higher one for 25. It found one for 1 of the 2 that had none.", "In 14 random cases with no spin in the narrower cells, VASP's r²SCAN+rVV10 gave the saddles' heights over their two ends within 0.008 eV of this program's on average (1.0% of their mean size), and 0.04 eV at worst."], "search": "The learned potential PET-MAD relaxed 73 starts, and then 32 changes to the lowest. Some were set aside, as it broke up (5 starts). Another learned potential relaxed the lowest again. DFT relaxed 4 of the proposed structures.", "reaction": "chd(g) → chd*", "its_energy_eV": {"covered": {"rev-vdW-DF2": -1.63, "r²SCAN+rVV10": -2.09, "optB88-vdW": -1.57, "RPBE": 0.97, "range": "3.06 eV, 196% of their mean size (0.52 eV without RPBE)", "signs": "differ, but only by RPBE's"}, "clean": {"rev-vdW-DF2": -2.53, "r²SCAN+rVV10": -2.96, "optB88-vdW": -2.38, "RPBE": -0.81}}, "rise_from_the_clean_face_eV": {"rev-vdW-DF2": 0.9, "r²SCAN+rVV10": 0.87, "optB88-vdW": 0.81, "RPBE": 1.77, "range": "0.96 eV, 88% of their mean size (0.09 eV without RPBE)", "signs": "agree"}, "in_rev-vdW-DF2": {"bonded": "C to 1 Ir (×4)", "bonded_on_the_clean_face": "C to 1 Ir (×4)", "bonds_to_the_slab_Å": {"C1–Ir(s)": [2.27], "C3–Ir(s)": [2.14], "C5–Ir(s)": [2.14], "C13–Ir(s)": [2.17]}, "own_bonds_Å": {"C1–C3": 1.47, "C3–C5": 1.51, "C5–C7": 1.53, "C7–C10": 1.53, "C1–C13": 1.43, "C10–C13": 1.51}, "bader_charge_e": -0.26, "bader_charges_e": {"C1": -0.1, "C3": -0.08, "C5": -0.08, "C7": 0.05, "C10": 0.04, "C13": -0.09}, "work_function_eV": {"the_layer_alone": 3.1, "with_it": 2.99}, "wavenumbers_cm-1": "129 138 167 225 237 344 423 447 524 545 605 728 824 824 853 868 888 913 951 984 1033 1060 1073 1124 1150 1183 1239 1274 1302 1307 1344 1378 1403 1413 2739 2830 2907 2929 2991 3003 3022 3056", "to_the_nearest_spectators_Å": ["H9–H(l) 2.16", "H14–N(l) 2.27", "H11–C(l) 2.54"], "structure_Å": "C1 0.00 0.00 2.05; H2 0.18 -1.06 2.24; C3 1.19 0.85 1.96; H4 2.03 0.53 2.59; C5 0.87 2.32 2.01; H6 1.79 2.90 2.23; C7 -0.20 2.65 3.05; H8 0.21 2.37 4.04; H9 -0.38 3.74 3.08; C10 -1.51 1.91 2.82; H11 -2.17 2.51 2.16; H12 -2.06 1.80 3.78; C13 -1.32 0.53 2.23; H14 -2.10 -0.19 2.49; Ir(s) -1.06 0.38 0.08; Ir(s) 1.73 0.42 -0.06; Ir(s) 0.36 2.78 -0.01; H(l) 0.66 5.52 3.73; N(l) -2.72 -2.32 2.06; C(l) -4.28 3.82 2.70"}, "notes": ["Some of the clean face's values are from a cell of another width."], "run_times": ["a search for a fragment's layers with the learned potential PET-MAD (270 atoms): 10,262 s on 16 vCPUs (AMD EPYC).", "anneals by molecular dynamics, and relaxations with a learned potential, and not DFT (210 atoms): 48 s on one shared H100.", "relaxations with a learned potential, and not DFT, 2 runs (210 to 224 atoms): 1 to 3 s each on one shared H100.", "rev-vdW-DF2 relaxation of a slab in our DFT code, 8 runs (210 to 224 atoms): 426 to 781 s each on 16 vCPUs (AMD EPYC, Intel Xeon).", "rev-vdW-DF2 single point on a slab in our DFT code, with a search for lower electronic states, 2 runs (210 to 224 atoms): 896 to 1,086 s each on 32 vCPUs (AMD EPYC, Intel Xeon).", "a search for a fragment's poses with the learned potential PET-MAD (164 atoms): 1,058 s on 16 vCPUs (AMD EPYC).", "a search for a fragment's poses among spectators with the learned potential PET-MAD (224 atoms): 1,305 s on 16 vCPUs (Intel Xeon).", "r²SCAN+rVV10 single point on a slab in our DFT code, with a search for lower electronic states, 2 runs (210 to 224 atoms): 411 to 612 s each on 32 vCPUs (AMD EPYC, Intel Xeon).", "optB88-vdW single point on a slab in our DFT code, with a search for lower electronic states, 2 runs (210 to 224 atoms): 178 to 194 s each on 32 vCPUs (AMD EPYC, Intel Xeon).", "RPBE single point on a slab in our DFT code, with a search for lower electronic states, 2 runs (210 to 224 atoms): 160 to 217 s each on 32 vCPUs (AMD EPYC, Intel Xeon).", "rev-vdW-DF2 single point on a slab in our DFT code, with a search for lower electronic states (210 atoms): 254 s on 16 vCPUs (Intel Xeon).", "rev-vdW-DF2 force constants of an adsorbate by finite differences in our DFT code, 3 runs (224 atoms): 1,774 to 2,582 s each on 16 vCPUs (AMD EPYC, Intel Xeon)."]}